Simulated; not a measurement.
{"material": "amorphous B₅₀N₅₀ at 2.735 g/cm³", "nominal_atomic_percent": {"B": 50.0, "N": 50.0}, "how_its_cells_were_made": "Learned potentials (NEPs) cooled 6 melts of about 100 atoms (starting temperature 5200 to 5500 K) at 12 to 180 K/ps, at the stated density. Of several coolings of each, the amorphous one of lowest energy was annealed by the learned potential PET-MAD. The amorphous ones were 3 from NEP89. VASP, in r²SCAN+rVV10 without spin, then relaxed each glass's atoms at 0 K. Springs hindered gas molecules from forming while it was hot. The density is an input. So fast a quench leaves far more dangling bonds than a real film has, and the composition may really crystallise or unmix.", "cell": "Number 2 of 3. One cell's values scatter about the glass's.", "atoms_in_the_cell": {"B": 50, "N": 50}, "structure": {"method": "A learned potential's quench, last relaxed in r²SCAN+rVV10 by our DFT code.", "cubic_cell_side_angstrom": 9.099, "positions_angstrom": {"B": [[0.9, 0.91, 3.11], [8.51, 8.48, 4.37], [0.29, 6.38, 7.59], [5.38, 5.58, 3.96], [4.58, 7.13, 5.71], [3.02, 1.17, 6.9], [3.87, 7.39, 8.75], [8.43, 1.67, 7.43], [7.81, 8.47, 6.52], [1.58, 0.46, 8.3], [3.57, 4.18, 2.85], [0.15, 7.24, 0.91], [2.6, 7.67, 6.6], [1.68, 3.08, 2.01], [0.66, 4.78, 4.28], [0.82, 0.27, 5.83], [2.27, 5.26, 7.2], [2.86, 3.0, 7.94], [2.9, 5.84, 4.56], [7.33, 6.58, 2.4], [7.5, 5.41, 0.16], [2.63, 4.95, 0.49], [5.21, 8.73, 6.85], [3.21, 1.71, 3.41], [7.01, 7.18, 8.39], [1.59, 6.53, 2.71], [0.39, 0.69, 0.73], [3.02, 8.25, 3.91], [6.87, 0.45, 8.77], [4.76, 3.16, 0.33], [8.39, 2.46, 2.3], [4.56, 4.71, 5.95], [5.19, 3.02, 4.33], [2.28, 3.51, 5.63], [9.08, 4.89, 1.73], [7.03, 1.39, 4.12], [5.04, 5.53, 0.35], [3.84, 0.86, 0.29], [6.31, 7.97, 4.12], [4.87, 2.54, 6.85], [6.06, 1.52, 1.39], [2.51, 8.29, 1.34], [7.72, 8.98, 2.14], [4.77, 0.62, 4.95], [7.34, 2.89, 0.01], [6.43, 4.09, 1.99], [8.36, 4.14, 7.24], [8.27, 6.03, 5.47], [7.43, 3.98, 4.09], [9.01, 2.88, 5.19]], "N": [[8.59, 2.9, 6.57], [7.59, 5.24, 1.7], [0.35, 1.25, 8.55], [2.81, 1.38, 8.52], [0.31, 3.51, 1.94], [2.99, 4.85, 5.89], [7.05, 2.7, 1.56], [1.53, 5.82, 3.94], [5.29, 5.86, 5.55], [2.71, 4.03, 1.66], [5.14, 3.42, 5.79], [8.67, 5.46, 6.71], [8.5, 6.8, 8.71], [4.76, 1.8, 0.9], [7.31, 9.05, 3.68], [1.27, 8.56, 0.55], [7.13, 1.75, 8.25], [1.95, 1.78, 2.69], [3.72, 6.03, 0.23], [8.03, 2.54, 3.99], [3.75, 8.51, 0.57], [6.25, 6.78, 3.35], [4.15, 7.67, 7.27], [4.37, 3.26, 8.05], [2.14, 4.34, 8.3], [8.31, 5.05, 4.35], [2.51, 2.49, 6.55], [3.89, 2.95, 3.57], [0.91, 6.03, 1.49], [3.57, 0.47, 4.07], [1.12, 3.53, 4.79], [6.71, 8.44, 7.64], [1.95, 9.09, 6.75], [5.45, 8.34, 5.27], [8.17, 7.49, 5.44], [5.32, 4.27, 1.03], [2.39, 7.75, 2.67], [7.82, 4.12, 8.58], [0.67, 0.15, 4.35], [6.67, 0.24, 1.1], [1.71, 6.61, 7.26], [6.24, 6.18, 8.92], [5.73, 1.62, 4.36], [8.26, 7.61, 2.01], [8.6, 0.49, 6.47], [3.95, 5.42, 3.52], [8.89, 0.98, 2.07], [4.55, 1.02, 6.56], [3.14, 7.29, 5.1], [6.1, 4.15, 3.59]]}}, "density": {"method": "It's an input.", "g_per_cm3": 2.73}, "pressure": {"method": "The static pressure at that density, in r²SCAN+rVV10 by our DFT code.", "known_error": "It was within 1.5 GPa of VASP's in 19 films. It depends on the quench, and isn't a prediction of a deposited film's stress.", "gpa": -1.3}, "thermal_conductivity": {"method": "Calculated by the harmonic theory of Allen and Feldman, in r²SCAN+rVV10 without spin, by our plane-wave PAW DFT code. That relaxed the cell's atoms again at its volume, to 0.003 eV/Å, and found its force constants by perturbation theory, at 500 eV and the k-point (¼, ¼, ¼). They were interpolated to 4×4×4 wavevectors, with the long-ranged forces of the Born charges. A mode's diffusivity sums its couplings to the others by the heat flux, and we gave that sum's delta function a Gaussian's standard deviation of 2.5 meV, which is four spacings of the lower half of the modes. The modes have Bose–Einstein statistics, and the structure is frozen at every temperature. Anharmonicity, the long free paths of sound waves, any electrons' heat and a film's interfaces are left out.", "known_error": "It failed its check, and can read far too low. For 17 films of silicon nitride, silicon and carbon at room temperature, it gave a median 0.7 of the measured value, and 0.4 to 1.0 for eight in ten. It told them apart no better than one constant does. Hydrogenated silicon came out at a third of the measured value, and a bulk diamond-like carbon at under a tenth. Three carbon films read 0.8 to 1.5 at room temperature, and 0.4 to 0.9 at 100 K.", "cautions": ["Some of these results are doubtful; see the notes after them."], "at_300_k_w_per_m_k": 1.98, "along_x_y_and_z_at_300_k_w_per_m_k": [1.68, 2.61, 1.66], "by_temperature_w_per_m_k": {"100 K": 0.463, "150 K": 0.859, "200 K": 1.27, "250 K": 1.65, "300 K": 1.98, "400 K": 2.49, "500 K": 2.83, "600 K": 3.07}, "notes_on_the_results": {"cautions": ["In this cell, the Bragg reflections are near or over our limit for a glass, so there may be some crystalline order.", "In this cell, halving or doubling the Gaussian changes the value at 100 K by 31%."]}}, "dielectric_response": {"method": "Perturbation theory in r²SCAN+rVV10 by our DFT code, on a shifted 2×2×2 mesh, with the ions' part from the harmonic modes at Γ. One soft mode can dominate that part in a cell.", "known_error": "These weren't checked against measurements, and defect levels in a quenched cell's gap can inflate them. In 16 cells the electronic constant was a median 7% above that of a method in VASP, and the static one 11%.", "electronic_dielectric_constant": 4.64, "static_dielectric_constant": 8.13, "mean_born_charges_e": {"B": 2.22, "N": -2.22}}, "notes_on_the_results": {"remarks": ["3 of the 6 melts ended with crystallites or stacked layers, and are left out."]}, "run_times": ["r²SCAN+rVV10 relaxation, perturbation theory with a field and Allen–Feldman sums in our DFT code (100 atoms): 376 s on 16 vCPUs (AMD EPYC)."]}